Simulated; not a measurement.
{"formula": "PtGa2Al8", "space_group": "C2/m", "property": "Bader charges", "method": {"name": "r²SCAN, with Bader's analysis of the density", "program": "our DFT code", "known_error": "In our tests on over 100 crystals, our DFT code's and VASP's mean charges of an element differed by 0.01 e in the median, and by about 0.3 e at most, in perchlorates, where our DFT code's match a calculation with all the electrons."}, "notes": ["Sites are numbered by element in the order of the structure's list, and are given only where an element's atoms differ by 0.05 e or more.", "A Bader charge is not an oxidation state: in a salt it's usually smaller, and in an alloy it also counts how the atoms share the space.", "Our own script averages the atoms' charges, and gives any maximum of the density on a bond between two like atoms of a non-metal or metalloid to those atoms.", "Electrons between the atoms, as in an electride, count as an atom's unless the density has a maximum there.", "The values leave out spin–orbit coupling."], "values": {"mean_charges_e": {"Pt": -4.34, "Ga": -1.3, "Al": 0.87}, "charges_of_unlike_sites_e": {"Al1": 1.09, "Al2": 1.06, "Al3": 0.07, "Al4": 1.25}, "mean_basin_volumes_Å3": {"Pt": 38.4, "Ga": 23.9, "Al": 12.9}}, "structure": {"cell": {"a": 15.749, "b": 4.443, "c": 5.467, "beta": 98.46}, "sites": [["Pt", "2a", 0, 0, 0], ["Ga", "4i", 0.3388, 0, 0.4651], ["Al", "4i", 0.1238, 0, 0.7667], ["Al", "4i", 0.1473, 0, 0.272], ["Al", "4i", 0.2928, 0, 0.9763], ["Al", "4i", 0.5025, 0, 0.7501]], "relaxed_in": "r²SCAN", "starting_structure": "a calculated one from the Alexandria database"}, "ground_state": {"method": "r²SCAN", "program": "our DFT code", "energy_above_hull_meV_per_atom": 137, "magnetic_order": "none"}, "run_times": {"this_property": ["Our DFT code, r²SCAN single point with Bader charges (11 atoms, 540 k-points): 14 s on 16 vCPUs (AMD EPYC)."]}}